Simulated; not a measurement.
{"material": "amorphous In₀.₆Hf₀.₄O₁.₇ on GaN", "family": "amorphous insulators on GaN and silicon carbide", "design": {"channel": "GaN", "host": "In", "guest": "Hf", "share": 0.4, "nitrogen": 0}, "what": "one periodic stack of amorphous In₀.₆Hf₀.₄O₁.₇ and GaN(0001), with two interfaces", "formula": "Ga120Hf17In26H18N120O82", "method": "Quenched from the melt with the learned potential PET-MAD, and partly relaxed in r²SCAN with the channel's inner planes held. The barriers use this stack's line-up, HSE06 edges for the channel, and dielectric-dependent PBE0 edges for the vibrating glass. The channel is two mirrored halves, whose backs are capped with hydrogen and face each other across a gap.", "check_against_measurements": {"summary": "Barriers for holes were compared with 18 photoemission values from three groups, mostly of simple oxides on GaN. A change of insulator within one group's values was 0.63 eV off, against 1.03 eV for predicting no change, but among the metal oxides alone it was hardly better than predicting no change. Barriers for electrons failed the same check (1.6 eV off, no better than no change), and oxynitrides, the interface's own dipole and the other properties are unchecked.", "properties": {"barrier for holes": {"bar": "missed, with an error in a change of 0.63 eV, where 0.5 was allowed and predicting no change gives 1.03", "least_change_taken_as_resolved": "0.65 eV"}}, "failed": {"barrier for electrons": "an error in a change of 1.63 eV, against a bar of 0.50 and 1.60 for predicting no change"}}, "known_limit": "Against 12 measured cases on GaN and SiC, ten of this method's conduction edges were within about 0.8 eV, as often high as low. MgO's was about 3 eV too low, and that of an oxide of Al and Ti 1.5 eV too high. So a change in the barrier for electrons between insulators was no better than predicting none.", "caveats": ["By our own rule, a cell is partly crystallised if its cations' strongest Bragg peak is over half a perfect crystal's. Glassy ones have 0.15 to 0.4 of it, and some lie between.", "The hybrid's gaps of these glasses can miss those of real films by about 2 eV either way. Silica's is 9.9 eV against a measured 8.9 (Afanas'ev and Stesmans, 2000), and MgO's barriers on GaN are 2.3 eV for holes and 0.1 for electrons, against a measured 1.2 and 2.8 (Supardan and colleagues, 2019)."], "quench_ps": 13.8, "partly_crystallised": false, "strongest_bragg_peak_of_the_cations": 0.162, "barriers_ev": {"electrons": -0.503, "holes": 1.117}, "r2scan_gap_at_one_k_point_ev": 2.198, "largest_force_left_ev_angstrom": 0.091, "structure_from_learned_potential": {"lattice_angstrom": [[9.567, 5.524, 0.0], [-9.567, 5.524, 0.0], [0.0, 0.0, 46.012]], "sites_fractional": [["Ga", 0.0008, 0.4915, 0.6111], ["Ga", 0.1695, 0.8237, 0.611], ["Ga", 0.0027, 0.9938, 0.6086], ["Ga", 0.1726, 0.3328, 0.6102], ["Ga", 0.3361, 0.6625, 0.6081], ["Ga", 0.3352, 0.1602, 0.6103], ["Ga", 0.5052, 0.4928, 0.6076], ["Ga", 0.6651, 0.8255, 0.6092], ["Ga", 0.5027, 0.9944, 0.6078], ["Ga", 0.6671, 0.3258, 0.6102], ["Ga", 0.8363, 0.6625, 0.6115], ["Ga", 0.8348, 0.1595, 0.6095], ["N", 0.1663, 0.6575, 0.5958], ["N", 0.3324, 0.9922, 0.596], ["N", 0.1692, 0.1635, 0.5963], ["N", 0.3389, 0.4975, 0.5953], ["N", 0.5007, 0.8276, 0.5946], ["N", 0.5009, 0.3239, 0.595], ["N", 0.6719, 0.6623, 0.5955], ["N", 0.8344, 0.9924, 0.5956], ["N", 0.6697, 0.1627, 0.5954], ["N", 0.8355, 0.4949, 0.5972], ["N", 0.0032, 0.8261, 0.5964], ["N", 0.003, 0.3281, 0.5962], ["Ga", 0.1662, 0.6655, 0.5536], ["Ga", 0.3326, 0.999, 0.5537], ["Ga", 0.1674, 0.1666, 0.5537], ["Ga", 0.3338, 0.4996, 0.5532], ["Ga", 0.5002, 0.8326, 0.5528], ["Ga", 0.5, 0.3316, 0.5531], ["Ga", 0.668, 0.6667, 0.5534], ["Ga", 0.8334, 0.9992, 0.5534], ["Ga", 0.6674, 0.1668, 0.5533], ["Ga", 0.8338, 0.4995, 0.5542], ["Ga", 0.0003, 0.8317, 0.5538], ["Ga", 0.0006, 0.3331, 0.5538], ["N", 0.0, 0.5, 0.5394], ["N", 0.1667, 0.8333, 0.5394], ["N", 0.0, 0.0, 0.5394], ["N", 0.1667, 0.3333, 0.5394], ["N", 0.3333, 0.6667, 0.5394], ["N", 0.3333, 0.1667, 0.5394], ["N", 0.5, 0.5, 0.5394], ["N", 0.6667, 0.8333, 0.5394], ["N", 0.5, 0.0, 0.5394], ["N", 0.6667, 0.3333, 0.5394], ["N", 0.8333, 0.6667, 0.5394], ["N", 0.8333, 0.1667, 0.5394], ["Ga", 0.0, 0.5, 0.4969], ["Ga", 0.1667, 0.8333, 0.4969], ["Ga", 0.0, 0.0, 0.4969], ["Ga", 0.1667, 0.3333, 0.4969], ["Ga", 0.3333, 0.6667, 0.4969], ["Ga", 0.3333, 0.1667, 0.4969], ["Ga", 0.5, 0.5, 0.4969], ["Ga", 0.6667, 0.8333, 0.4969], ["Ga", 0.5, 0.0, 0.4969], ["Ga", 0.6667, 0.3333, 0.4969], ["Ga", 0.8333, 0.6667, 0.4969], ["Ga", 0.8333, 0.1667, 0.4969], ["N", 0.1667, 0.6667, 0.483], ["N", 0.3333, 1.0, 0.483], ["N", 0.1667, 0.1667, 0.483], ["N", 0.3333, 0.5, 0.483], ["N", 0.5, 0.8333, 0.483], ["N", 0.5, 0.3333, 0.483], ["N", 0.6667, 0.6667, 0.483], ["N", 0.8333, 1.0, 0.483], ["N", 0.6667, 0.1667, 0.483], ["N", 0.8333, 0.5, 0.483], ["N", 0.0, 0.8333, 0.483], ["N", 1.0, 0.3333, 0.483], ["Ga", 0.1667, 0.6667, 0.4405], ["Ga", 0.3333, 1.0, 0.4405], ["Ga", 0.1667, 0.1667, 0.4405], ["Ga", 0.3333, 0.5, 0.4405], ["Ga", 0.5, 0.8333, 0.4405], ["Ga", 0.5, 0.3333, 0.4405], ["Ga", 0.6667, 0.6667, 0.4405], ["Ga", 0.8333, 1.0, 0.4405], ["Ga", 0.6667, 0.1667, 0.4405], ["Ga", 0.8333, 0.5, 0.4405], ["Ga", 0.0, 0.8333, 0.4405], ["Ga", 1.0, 0.3333, 0.4405], ["N", 0.0, 0.5, 0.4265], ["N", 0.1667, 0.8333, 0.4265], ["N", 0.0, 0.0, 0.4265], ["N", 0.1667, 0.3333, 0.4265], ["N", 0.3333, 0.6667, 0.4265], ["N", 0.3333, 0.1667, 0.4265], ["N", 0.5, 0.5, 0.4265], ["N", 0.6667, 0.8333, 0.4265], ["N", 0.5, 0.0, 0.4265], ["N", 0.6667, 0.3333, 0.4265], ["N", 0.8333, 0.6667, 0.4265], ["N", 0.8333, 0.1667, 0.4265], ["Ga", 0.0, 0.5, 0.384], ["Ga", 0.1667, 0.8333, 0.384], ["Ga", 0.0, 0.0, 0.384], ["Ga", 0.1667, 0.3333, 0.384], ["Ga", 0.3333, 0.6667, 0.384], ["Ga", 0.3333, 0.1667, 0.384], ["Ga", 0.5, 0.5, 0.384], ["Ga", 0.6667, 0.8333, 0.384], ["Ga", 0.5, 0.0, 0.384], ["Ga", 0.6667, 0.3333, 0.384], ["Ga", 0.8333, 0.6667, 0.384], ["Ga", 0.8333, 0.1667, 0.384], ["N", 0.1667, 0.6667, 0.3701], ["N", 0.3333, 1.0, 0.3701], ["N", 0.1667, 0.1667, 0.3701], ["N", 0.3333, 0.5, 0.3701], ["N", 0.5, 0.8333, 0.3701], ["N", 0.5, 0.3333, 0.3701], ["N", 0.6667, 0.6667, 0.3701], ["N", 0.8333, 1.0, 0.3701], ["N", 0.6667, 0.1667, 0.3701], ["N", 0.8333, 0.5, 0.3701], ["N", 0.0, 0.8333, 0.3701], ["N", 1.0, 0.3333, 0.3701], ["H", 0.3333, 1.0, 0.3479], ["H", 0.1667, 0.1667, 0.3479], ["H", 0.3333, 0.5, 0.3479], ["H", 0.5, 0.8333, 0.3479], ["H", 0.6667, 0.6667, 0.3479], ["H", 0.6667, 0.1667, 0.3479], ["H", 0.8333, 0.5, 0.3479], ["H", 0.0, 0.8333, 0.3479], ["H", 1.0, 0.3333, 0.3479], ["Ga", 0.9984, 0.5, 0.0012], ["Ga", 0.1669, 0.8361, 0.9982], ["Ga", 0.0003, 0.0055, 0.0014], ["Ga", 0.1702, 0.3394, 0.0029], ["Ga", 0.336, 0.6711, 0.0009], ["Ga", 0.3341, 0.1684, 0.0002], ["Ga", 0.501, 0.5051, 0.0002], ["Ga", 0.6685, 0.8354, 0.9969], ["Ga", 0.4991, 0.9996, 1.0], ["Ga", 0.6695, 0.3349, 0.0005], ["Ga", 0.834, 0.6646, 0.9989], ["Ga", 0.8365, 0.1695, 0.001], ["N", 0.1662, 0.6702, 0.0134], ["N", 0.3326, 0.0007, 0.0134], ["N", 0.1692, 0.1697, 0.0146], ["N", 0.3377, 0.506, 0.0154], ["N", 0.504, 0.8369, 0.0137], ["N", 0.5013, 0.3362, 0.0134], ["N", 0.6703, 0.6696, 0.013], ["N", 0.8317, 0.0, 0.014], ["N", 0.6654, 0.167, 0.0142], ["N", 0.8328, 0.5007, 0.0145], ["N", 0.9997, 0.835, 0.0129], ["N", 0.0013, 0.336, 0.0153], ["Ga", 0.1668, 0.6676, 0.056], ["Ga", 0.3331, 0.9996, 0.056], ["Ga", 0.1672, 0.1667, 0.0568], ["Ga", 0.3347, 0.5014, 0.057], ["Ga", 0.5015, 0.8341, 0.056], ["Ga", 0.5003, 0.334, 0.0561], ["Ga", 0.6677, 0.6678, 0.0556], ["Ga", 0.8322, 0.9992, 0.0561], ["Ga", 0.6663, 0.1666, 0.0563], ["Ga", 0.8332, 0.5003, 0.0566], ["Ga", 0.0, 0.8331, 0.0557], ["Ga", 0.9997, 0.3334, 0.057], ["N", 0.0, 0.5, 0.0704], ["N", 0.1667, 0.8333, 0.0704], ["N", 0.0, 0.0, 0.0704], ["N", 0.1667, 0.3333, 0.0704], ["N", 0.3333, 0.6667, 0.0704], ["N", 0.3333, 0.1667, 0.0704], ["N", 0.5, 0.5, 0.0704], ["N", 0.6667, 0.8333, 0.0704], ["N", 0.5, 0.0, 0.0704], ["N", 0.6667, 0.3333, 0.0704], ["N", 0.8333, 0.6667, 0.0704], ["N", 0.8333, 0.1667, 0.0704], ["Ga", 0.0, 0.5, 0.1129], ["Ga", 0.1667, 0.8333, 0.1129], ["Ga", 0.0, 0.0, 0.1129], ["Ga", 0.1667, 0.3333, 0.1129], ["Ga", 0.3333, 0.6667, 0.1129], ["Ga", 0.3333, 0.1667, 0.1129], ["Ga", 0.5, 0.5, 0.1129], ["Ga", 0.6667, 0.8333, 0.1129], ["Ga", 0.5, 0.0, 0.1129], ["Ga", 0.6667, 0.3333, 0.1129], ["Ga", 0.8333, 0.6667, 0.1129], ["Ga", 0.8333, 0.1667, 0.1129], ["N", 0.1667, 0.6667, 0.1268], ["N", 0.3333, 1.0, 0.1268], ["N", 0.1667, 0.1667, 0.1268], ["N", 0.3333, 0.5, 0.1268], ["N", 0.5, 0.8333, 0.1268], ["N", 0.5, 0.3333, 0.1268], ["N", 0.6667, 0.6667, 0.1268], ["N", 0.8333, 1.0, 0.1268], ["N", 0.6667, 0.1667, 0.1268], ["N", 0.8333, 0.5, 0.1268], ["N", 0.0, 0.8333, 0.1268], ["N", 1.0, 0.3333, 0.1268], ["Ga", 0.1667, 0.6667, 0.1693], ["Ga", 0.3333, 1.0, 0.1693], ["Ga", 0.1667, 0.1667, 0.1693], ["Ga", 0.3333, 0.5, 0.1693], ["Ga", 0.5, 0.8333, 0.1693], ["Ga", 0.5, 0.3333, 0.1693], ["Ga", 0.6667, 0.6667, 0.1693], ["Ga", 0.8333, 1.0, 0.1693], ["Ga", 0.6667, 0.1667, 0.1693], ["Ga", 0.8333, 0.5, 0.1693], ["Ga", 0.0, 0.8333, 0.1693], ["Ga", 1.0, 0.3333, 0.1693], ["N", 0.0, 0.5, 0.1832], ["N", 0.1667, 0.8333, 0.1832], ["N", 0.0, 0.0, 0.1832], ["N", 0.1667, 0.3333, 0.1832], ["N", 0.3333, 0.6667, 0.1832], ["N", 0.3333, 0.1667, 0.1832], ["N", 0.5, 0.5, 0.1832], ["N", 0.6667, 0.8333, 0.1832], ["N", 0.5, 0.0, 0.1832], ["N", 0.6667, 0.3333, 0.1832], ["N", 0.8333, 0.6667, 0.1832], ["N", 0.8333, 0.1667, 0.1832], ["Ga", 0.0, 0.5, 0.2258], ["Ga", 0.1667, 0.8333, 0.2258], ["Ga", 0.0, 0.0, 0.2258], ["Ga", 0.1667, 0.3333, 0.2258], ["Ga", 0.3333, 0.6667, 0.2258], ["Ga", 0.3333, 0.1667, 0.2258], ["Ga", 0.5, 0.5, 0.2258], ["Ga", 0.6667, 0.8333, 0.2258], ["Ga", 0.5, 0.0, 0.2258], ["Ga", 0.6667, 0.3333, 0.2258], ["Ga", 0.8333, 0.6667, 0.2258], ["Ga", 0.8333, 0.1667, 0.2258], ["N", 0.1667, 0.6667, 0.2397], ["N", 0.3333, 1.0, 0.2397], ["N", 0.1667, 0.1667, 0.2397], ["N", 0.3333, 0.5, 0.2397], ["N", 0.5, 0.8333, 0.2397], ["N", 0.5, 0.3333, 0.2397], ["N", 0.6667, 0.6667, 0.2397], ["N", 0.8333, 1.0, 0.2397], ["N", 0.6667, 0.1667, 0.2397], ["N", 0.8333, 0.5, 0.2397], ["N", 0.0, 0.8333, 0.2397], ["N", 1.0, 0.3333, 0.2397], ["H", 0.3333, 1.0, 0.2619], ["H", 0.1667, 0.1667, 0.2619], ["H", 0.3333, 0.5, 0.2619], ["H", 0.5, 0.8333, 0.2619], ["H", 0.6667, 0.6667, 0.2619], ["H", 0.6667, 0.1667, 0.2619], ["H", 0.8333, 0.5, 0.2619], ["H", 0.0, 0.8333, 0.2619], ["H", 1.0, 0.3333, 0.2619], ["In", 0.4938, 0.8381, 0.6757], ["O", 0.7164, 0.9046, 0.8257], ["O", 0.3992, 0.0323, 0.8108], ["O", 0.8871, 0.3982, 0.7539], ["In", 0.9265, 0.2936, 0.6816], ["O", 0.4328, 0.9602, 0.705], ["O", 0.5362, 0.2905, 0.7032], ["O", 0.8256, 0.1759, 0.962], ["O", 0.0613, 0.5585, 0.9067], ["O", 0.5173, 0.1829, 0.9152], ["In", 0.3292, 0.0043, 0.9322], ["Hf", 0.6831, 0.4905, 0.6749], ["O", 0.3538, 0.3151, 0.91], ["O", 0.12, 0.2665, 0.7472], ["In", 0.5021, 0.681, 0.9352], ["O", 0.7081, 0.0537, 0.9046], ["Hf", 0.5729, 0.7524, 0.8003], ["O", 0.0086, 0.9846, 0.649], ["In", 0.4945, 0.1343, 0.6731], ["O", 0.4944, 0.0107, 0.9593], ["O", 0.8618, 0.0843, 0.7547], ["O", 0.2351, 0.3573, 0.8545], ["O", 0.6932, 0.647, 0.8005], ["Hf", 0.2434, 0.466, 0.7354], ["O", 0.8109, 0.4942, 0.707], ["Hf", 0.5142, 0.3572, 0.9367], ["O", 0.1053, 0.7306, 0.7051], ["O", 0.2823, 0.0987, 0.7548], ["O", 0.0592, 0.2347, 0.8058], ["O", 0.6734, 0.337, 0.9595], ["In", 0.2621, 0.9259, 0.7301], ["O", 0.7365, 0.1919, 0.7052], ["Hf", 0.2098, 0.7024, 0.802], ["O", 0.9922, 0.1474, 0.694], ["In", 0.1879, 0.514, 0.874], ["In", 0.2403, 0.0743, 0.7999], ["O", 0.4127, 0.7833, 0.7955], ["O", 0.1643, 0.0185, 0.7036], ["O", 0.6753, 0.4925, 0.9105], ["In", 0.6095, 0.1574, 0.8034], ["O", 0.8384, 0.6564, 0.6526], ["O", 0.5263, 0.4842, 0.6469], ["O", 0.4689, 0.84, 0.8605], ["Hf", 0.6721, 0.1515, 0.9385], ["O", 0.1621, 0.4889, 0.7754], ["O", 0.2052, 0.3524, 0.6498], ["In", 0.9459, 0.0355, 0.8247], ["O", 0.3456, 0.2903, 0.806], ["O", 0.1694, 0.77, 0.7626], ["O", 0.8375, 0.1451, 0.6487], ["In", 0.9073, 0.7431, 0.7973], ["O", 0.8861, 0.0697, 0.8652], ["Hf", 0.258, 0.2087, 0.8734], ["O", 0.3376, 0.6746, 0.9614], ["O", 0.1346, 0.0407, 0.9056], ["In", 0.1701, 0.5096, 0.9393], ["O", 0.6444, 0.3561, 0.8149], ["In", 0.8254, 0.9692, 0.6716], ["In", 0.1789, 0.1753, 0.6725], ["Hf", 0.6999, 0.314, 0.7322], ["O", 0.8982, 0.7779, 0.8465], ["O", 0.7689, 0.4848, 0.8605], ["O", 0.6496, 0.8187, 0.6487], ["O", 0.1648, 0.8587, 0.9576], ["In", 0.0903, 0.8645, 0.8694], ["O", 0.8645, 0.7009, 0.7527], ["In", 0.0201, 0.0531, 0.7329], ["O", 0.011, 0.4776, 0.652], ["O", 0.2024, 0.8191, 0.8358], ["O", 0.3393, 0.6354, 0.7029], ["O", 0.6595, 0.3227, 0.6504], ["Hf", 0.6676, 0.9225, 0.8694], ["O", 0.8889, 0.8652, 0.7049], ["Hf", 0.9622, 0.2759, 0.7723], ["O", 0.6216, 0.1164, 0.8524], ["In", 0.7122, 0.7263, 0.7293], ["O", 0.825, 0.2461, 0.8049], ["O", 0.5882, 0.3795, 0.7581], ["O", 0.2973, 0.3533, 0.7041], ["In", 0.8668, 0.4309, 0.8271], ["O", 0.3393, 0.1804, 0.9593], ["O", 0.2044, 0.5583, 0.8302], ["Hf", 0.7638, 0.6505, 0.8776], ["O", 0.0768, 0.2957, 0.9088], ["Hf", 0.9027, 0.2312, 0.8882], ["O", 0.6613, 0.7527, 0.8879], ["O", 0.3356, 0.6616, 0.6493], ["Hf", 0.3984, 0.9697, 0.8534], ["O", 0.0061, 0.0243, 0.9611], ["O", 0.5041, 0.5066, 0.9595], ["O", 0.4546, 0.5567, 0.8167], ["Hf", 0.886, 0.5209, 0.9283], ["O", 0.9674, 0.3761, 0.8587], ["O", 0.5067, 0.9902, 0.6474], ["In", 0.6572, 0.0001, 0.7373], ["O", 0.6074, 0.1313, 0.7585], ["O", 0.6332, 0.8084, 0.7596], ["Hf", 0.2495, 0.4133, 0.8108], ["Hf", 0.5453, 0.4435, 0.7957], ["O", 0.4133, 0.1815, 0.8614], ["O", 0.935, 0.7243, 0.9031], ["In", 0.397, 0.2967, 0.7354], ["In", 0.9796, 0.6083, 0.7406], ["O", 0.7959, 0.3216, 0.9092], ["O", 0.3314, 0.1468, 0.6505], ["O", 0.2804, 0.9134, 0.8905], ["O", 0.9904, 0.494, 0.9612], ["O", 0.3331, 0.5767, 0.9074], ["In", 0.3973, 0.5172, 0.673], ["O", 0.9832, 0.6058, 0.8027], ["O", 0.1828, 0.3563, 0.9637], ["O", 0.5904, 0.5741, 0.7001], ["O", 0.156, 0.7835, 0.6506], ["O", 0.1383, 0.0496, 0.8438], ["In", 0.6218, 0.2867, 0.8755], ["In", 0.159, 0.1981, 0.9375], ["In", 0.0217, 0.829, 0.6761], ["O", 0.6581, 0.8842, 0.7035], ["O", 0.8605, 0.657, 0.9587], ["O", 0.3987, 0.4691, 0.7603], ["In", 0.985, 0.8548, 0.9401], ["Hf", 0.1639, 0.6232, 0.677], ["O", 0.0197, 0.9602, 0.7898], ["O", 0.0802, 0.4608, 0.7075], ["O", 0.669, 0.8282, 0.9572]]}, "structure_after_r2scan": {"lattice_angstrom": [[9.567, 5.524, 0.0], [-9.567, 5.524, 0.0], [0.0, 0.0, 46.012]], "sites_fractional": [["Ga", 0.9998, 0.4942, 0.6109], ["Ga", 0.1684, 0.8266, 0.6108], ["Ga", 0.0018, 0.9966, 0.6084], ["Ga", 0.1718, 0.3356, 0.6098], ["Ga", 0.3348, 0.6652, 0.608], ["Ga", 0.3346, 0.163, 0.6105], ["Ga", 0.5041, 0.4956, 0.6074], ["Ga", 0.6642, 0.8283, 0.609], ["Ga", 0.5017, 0.9972, 0.6081], ["Ga", 0.6667, 0.3295, 0.61], ["Ga", 0.8355, 0.6655, 0.6111], ["Ga", 0.834, 0.1626, 0.6093], ["N", 0.1653, 0.6603, 0.5958], ["N", 0.3317, 0.995, 0.5961], ["N", 0.1688, 0.166, 0.5963], ["N", 0.3382, 0.5005, 0.5952], ["N", 0.4998, 0.8306, 0.5947], ["N", 0.5002, 0.3267, 0.595], ["N", 0.6711, 0.6652, 0.5954], ["N", 0.8337, 0.9953, 0.5956], ["N", 0.6686, 0.1655, 0.5955], ["N", 0.8349, 0.498, 0.597], ["N", 0.0026, 0.8291, 0.5964], ["N", 0.0021, 0.3307, 0.5961], ["Ga", 0.166, 0.6658, 0.5535], ["Ga", 0.3326, 0.9993, 0.5537], ["Ga", 0.1675, 0.167, 0.5537], ["Ga", 0.3338, 0.5001, 0.553], ["Ga", 0.5001, 0.8331, 0.5528], ["Ga", 0.4999, 0.3318, 0.5531], ["Ga", 0.668, 0.667, 0.5533], ["Ga", 0.8333, 0.9995, 0.5533], ["Ga", 0.6671, 0.167, 0.5533], ["Ga", 0.8337, 0.5, 0.5541], ["Ga", 0.0002, 0.8322, 0.5537], ["Ga", 0.0004, 0.3334, 0.5537], ["N", 0.0, 0.5, 0.5394], ["N", 0.1667, 0.8333, 0.5394], ["N", 0.0, 0.0, 0.5394], ["N", 0.1667, 0.3333, 0.5394], ["N", 0.3333, 0.6667, 0.5394], ["N", 0.3333, 0.1667, 0.5394], ["N", 0.5, 0.5, 0.5394], ["N", 0.6667, 0.8333, 0.5394], ["N", 0.5, 0.0, 0.5394], ["N", 0.6667, 0.3333, 0.5394], ["N", 0.8333, 0.6667, 0.5394], ["N", 0.8333, 0.1667, 0.5394], ["Ga", 0.0, 0.5, 0.4969], ["Ga", 0.1667, 0.8333, 0.4969], ["Ga", 0.0, 0.0, 0.4969], ["Ga", 0.1667, 0.3333, 0.4969], ["Ga", 0.3333, 0.6667, 0.4969], ["Ga", 0.3333, 0.1667, 0.4969], ["Ga", 0.5, 0.5, 0.4969], ["Ga", 0.6667, 0.8333, 0.4969], ["Ga", 0.5, 0.0, 0.4969], ["Ga", 0.6667, 0.3333, 0.4969], ["Ga", 0.8333, 0.6667, 0.4969], ["Ga", 0.8333, 0.1667, 0.4969], ["N", 0.1667, 0.6667, 0.483], ["N", 0.3333, 1.0, 0.483], ["N", 0.1667, 0.1667, 0.483], ["N", 0.3333, 0.5, 0.483], ["N", 0.5, 0.8333, 0.483], ["N", 0.5, 0.3333, 0.483], ["N", 0.6667, 0.6667, 0.483], ["N", 0.8333, 1.0, 0.483], ["N", 0.6667, 0.1667, 0.483], ["N", 0.8333, 0.5, 0.483], ["N", 0.0, 0.8333, 0.483], ["N", 1.0, 0.3333, 0.483], ["Ga", 0.1667, 0.6667, 0.4405], ["Ga", 0.3333, 1.0, 0.4405], ["Ga", 0.1667, 0.1667, 0.4405], ["Ga", 0.3333, 0.5, 0.4405], ["Ga", 0.5, 0.8333, 0.4405], ["Ga", 0.5, 0.3333, 0.4405], ["Ga", 0.6667, 0.6667, 0.4405], ["Ga", 0.8333, 1.0, 0.4405], ["Ga", 0.6667, 0.1667, 0.4405], ["Ga", 0.8333, 0.5, 0.4405], ["Ga", 0.0, 0.8333, 0.4405], ["Ga", 1.0, 0.3333, 0.4405], ["N", 0.0, 0.5, 0.4265], ["N", 0.1667, 0.8333, 0.4265], ["N", 0.0, 0.0, 0.4265], ["N", 0.1667, 0.3333, 0.4265], ["N", 0.3333, 0.6667, 0.4265], ["N", 0.3333, 0.1667, 0.4265], ["N", 0.5, 0.5, 0.4265], ["N", 0.6667, 0.8333, 0.4265], ["N", 0.5, 0.0, 0.4265], ["N", 0.6667, 0.3333, 0.4265], ["N", 0.8333, 0.6667, 0.4265], ["N", 0.8333, 0.1667, 0.4265], ["Ga", 0.0, 0.5, 0.384], ["Ga", 0.1667, 0.8333, 0.384], ["Ga", 0.0, 0.0, 0.384], ["Ga", 0.1667, 0.3333, 0.384], ["Ga", 0.3333, 0.6667, 0.384], ["Ga", 0.3333, 0.1667, 0.384], ["Ga", 0.5, 0.5, 0.384], ["Ga", 0.6667, 0.8333, 0.384], ["Ga", 0.5, 0.0, 0.384], ["Ga", 0.6667, 0.3333, 0.384], ["Ga", 0.8333, 0.6667, 0.384], ["Ga", 0.8333, 0.1667, 0.384], ["N", 0.1667, 0.6667, 0.3701], ["N", 0.3333, 1.0, 0.3701], ["N", 0.1667, 0.1667, 0.3701], ["N", 0.3333, 0.5, 0.3701], ["N", 0.5, 0.8333, 0.3701], ["N", 0.5, 0.3333, 0.3701], ["N", 0.6667, 0.6667, 0.3701], ["N", 0.8333, 1.0, 0.3701], ["N", 0.6667, 0.1667, 0.3701], ["N", 0.8333, 0.5, 0.3701], ["N", 0.0, 0.8333, 0.3701], ["N", 1.0, 0.3333, 0.3701], ["H", 0.3333, 1.0, 0.3479], ["H", 0.1667, 0.1667, 0.3479], ["H", 0.3333, 0.5, 0.3479], ["H", 0.5, 0.8333, 0.3479], ["H", 0.6667, 0.6667, 0.3479], ["H", 0.6667, 0.1667, 0.3479], ["H", 0.8333, 0.5, 0.3479], ["H", 0.0, 0.8333, 0.3479], ["H", 1.0, 0.3333, 0.3479], ["Ga", 0.9958, 0.5004, 0.0011], ["Ga", 0.1641, 0.837, 0.9983], ["Ga", 0.9982, 0.0066, 0.0018], ["Ga", 0.1679, 0.3407, 0.003], ["Ga", 0.3339, 0.6721, 0.001], ["Ga", 0.3316, 0.1691, 0.0004], ["Ga", 0.4989, 0.5063, 0.0007], ["Ga", 0.6667, 0.8357, 0.997], ["Ga", 0.4968, 0.0003, 0.0], ["Ga", 0.667, 0.3359, 0.0007], ["Ga", 0.8317, 0.6653, 0.9993], ["Ga", 0.8337, 0.1697, 0.0008], ["N", 0.1639, 0.6708, 0.0133], ["N", 0.3305, 0.0014, 0.0135], ["N", 0.1674, 0.1712, 0.0147], ["N", 0.3356, 0.5069, 0.0154], ["N", 0.5024, 0.8379, 0.0136], ["N", 0.4991, 0.3369, 0.0135], ["N", 0.6684, 0.6703, 0.0133], ["N", 0.8294, 0.0008, 0.014], ["N", 0.6633, 0.1679, 0.0141], ["N", 0.831, 0.5013, 0.0146], ["N", 0.9977, 0.836, 0.0131], ["N", 0.9984, 0.3364, 0.0152], ["Ga", 0.1664, 0.6676, 0.056], ["Ga", 0.3329, 0.9997, 0.0561], ["Ga", 0.167, 0.1671, 0.0569], ["Ga", 0.3343, 0.5013, 0.0571], ["Ga", 0.5013, 0.8343, 0.056], ["Ga", 0.5, 0.334, 0.0562], ["Ga", 0.6674, 0.6679, 0.0558], ["Ga", 0.8317, 0.9993, 0.0562], ["Ga", 0.666, 0.1666, 0.0563], ["Ga", 0.8329, 0.5004, 0.0567], ["Ga", 0.9998, 0.8332, 0.0559], ["Ga", 0.9993, 0.3336, 0.057], ["N", 0.0, 0.5, 0.0704], ["N", 0.1667, 0.8333, 0.0704], ["N", 0.0, 0.0, 0.0704], ["N", 0.1667, 0.3333, 0.0704], ["N", 0.3333, 0.6667, 0.0704], ["N", 0.3333, 0.1667, 0.0704], ["N", 0.5, 0.5, 0.0704], ["N", 0.6667, 0.8333, 0.0704], ["N", 0.5, 0.0, 0.0704], ["N", 0.6667, 0.3333, 0.0704], ["N", 0.8333, 0.6667, 0.0704], ["N", 0.8333, 0.1667, 0.0704], ["Ga", 0.0, 0.5, 0.1129], ["Ga", 0.1667, 0.8333, 0.1129], ["Ga", 0.0, 0.0, 0.1129], ["Ga", 0.1667, 0.3333, 0.1129], ["Ga", 0.3333, 0.6667, 0.1129], ["Ga", 0.3333, 0.1667, 0.1129], ["Ga", 0.5, 0.5, 0.1129], ["Ga", 0.6667, 0.8333, 0.1129], ["Ga", 0.5, 0.0, 0.1129], ["Ga", 0.6667, 0.3333, 0.1129], ["Ga", 0.8333, 0.6667, 0.1129], ["Ga", 0.8333, 0.1667, 0.1129], ["N", 0.1667, 0.6667, 0.1268], ["N", 0.3333, 1.0, 0.1268], ["N", 0.1667, 0.1667, 0.1268], ["N", 0.3333, 0.5, 0.1268], ["N", 0.5, 0.8333, 0.1268], ["N", 0.5, 0.3333, 0.1268], ["N", 0.6667, 0.6667, 0.1268], ["N", 0.8333, 1.0, 0.1268], ["N", 0.6667, 0.1667, 0.1268], ["N", 0.8333, 0.5, 0.1268], ["N", 0.0, 0.8333, 0.1268], ["N", 1.0, 0.3333, 0.1268], ["Ga", 0.1667, 0.6667, 0.1693], ["Ga", 0.3333, 1.0, 0.1693], ["Ga", 0.1667, 0.1667, 0.1693], ["Ga", 0.3333, 0.5, 0.1693], ["Ga", 0.5, 0.8333, 0.1693], ["Ga", 0.5, 0.3333, 0.1693], ["Ga", 0.6667, 0.6667, 0.1693], ["Ga", 0.8333, 1.0, 0.1693], ["Ga", 0.6667, 0.1667, 0.1693], ["Ga", 0.8333, 0.5, 0.1693], ["Ga", 0.0, 0.8333, 0.1693], ["Ga", 1.0, 0.3333, 0.1693], ["N", 0.0, 0.5, 0.1832], ["N", 0.1667, 0.8333, 0.1832], ["N", 0.0, 0.0, 0.1832], ["N", 0.1667, 0.3333, 0.1832], ["N", 0.3333, 0.6667, 0.1832], ["N", 0.3333, 0.1667, 0.1832], ["N", 0.5, 0.5, 0.1832], ["N", 0.6667, 0.8333, 0.1832], ["N", 0.5, 0.0, 0.1832], ["N", 0.6667, 0.3333, 0.1832], ["N", 0.8333, 0.6667, 0.1832], ["N", 0.8333, 0.1667, 0.1832], ["Ga", 0.0, 0.5, 0.2258], ["Ga", 0.1667, 0.8333, 0.2258], ["Ga", 0.0, 0.0, 0.2258], ["Ga", 0.1667, 0.3333, 0.2258], ["Ga", 0.3333, 0.6667, 0.2258], ["Ga", 0.3333, 0.1667, 0.2258], ["Ga", 0.5, 0.5, 0.2258], ["Ga", 0.6667, 0.8333, 0.2258], ["Ga", 0.5, 0.0, 0.2258], ["Ga", 0.6667, 0.3333, 0.2258], ["Ga", 0.8333, 0.6667, 0.2258], ["Ga", 0.8333, 0.1667, 0.2258], ["N", 0.1667, 0.6667, 0.2397], ["N", 0.3333, 1.0, 0.2397], ["N", 0.1667, 0.1667, 0.2397], ["N", 0.3333, 0.5, 0.2397], ["N", 0.5, 0.8333, 0.2397], ["N", 0.5, 0.3333, 0.2397], ["N", 0.6667, 0.6667, 0.2397], ["N", 0.8333, 1.0, 0.2397], ["N", 0.6667, 0.1667, 0.2397], ["N", 0.8333, 0.5, 0.2397], ["N", 0.0, 0.8333, 0.2397], ["N", 1.0, 0.3333, 0.2397], ["H", 0.3333, 1.0, 0.2619], ["H", 0.1667, 0.1667, 0.2619], ["H", 0.3333, 0.5, 0.2619], ["H", 0.5, 0.8333, 0.2619], ["H", 0.6667, 0.6667, 0.2619], ["H", 0.6667, 0.1667, 0.2619], ["H", 0.8333, 0.5, 0.2619], ["H", 0.0, 0.8333, 0.2619], ["H", 1.0, 0.3333, 0.2619], ["In", 0.49, 0.841, 0.6757], ["O", 0.704, 0.9105, 0.8257], ["O", 0.3873, 0.0381, 0.8109], ["O", 0.8822, 0.4055, 0.7533], ["In", 0.9199, 0.2985, 0.6816], ["O", 0.4334, 0.9666, 0.7062], ["O", 0.5316, 0.2989, 0.7029], ["O", 0.8191, 0.1753, 0.9619], ["O", 0.0561, 0.5653, 0.9067], ["O", 0.5111, 0.186, 0.9152], ["In", 0.3236, 0.0062, 0.9325], ["Hf", 0.6799, 0.4981, 0.6745], ["O", 0.3463, 0.3176, 0.9106], ["O", 0.1157, 0.2725, 0.7479], ["In", 0.4977, 0.6824, 0.9351], ["O", 0.6994, 0.0578, 0.9044], ["Hf", 0.562, 0.7601, 0.7996], ["O", 0.0059, 0.9895, 0.649], ["In", 0.4983, 0.1421, 0.6735], ["O", 0.4902, 0.013, 0.9593], ["O", 0.8537, 0.0943, 0.7535], ["O", 0.2277, 0.3671, 0.8553], ["O", 0.6822, 0.6542, 0.8003], ["Hf", 0.2388, 0.4722, 0.7354], ["O", 0.8067, 0.5026, 0.7069], ["Hf", 0.5078, 0.3599, 0.937], ["O", 0.1032, 0.7375, 0.705], ["O", 0.2758, 0.1052, 0.7547], ["O", 0.0469, 0.2394, 0.8064], ["O", 0.6679, 0.3397, 0.9597], ["In", 0.2586, 0.9335, 0.7301], ["O", 0.7256, 0.1992, 0.7042], ["Hf", 0.2004, 0.712, 0.8023], ["O", 0.9885, 0.1542, 0.6938], ["In", 0.1795, 0.525, 0.8742], ["In", 0.2297, 0.0821, 0.7997], ["O", 0.4027, 0.7925, 0.7952], ["O", 0.1602, 0.0237, 0.7033], ["O", 0.6672, 0.4977, 0.9109], ["In", 0.5976, 0.165, 0.803], ["O", 0.836, 0.6623, 0.6523], ["O", 0.5232, 0.4901, 0.6468], ["O", 0.4579, 0.8459, 0.8604], ["Hf", 0.667, 0.1556, 0.9386], ["O", 0.1558, 0.493, 0.7754], ["O", 0.2034, 0.356, 0.6493], ["In", 0.9346, 0.0388, 0.8247], ["O", 0.3338, 0.2985, 0.8052], ["O", 0.1613, 0.778, 0.7626], ["O", 0.8337, 0.1503, 0.6486], ["In", 0.8961, 0.7478, 0.7972], ["O", 0.8749, 0.073, 0.8652], ["Hf", 0.2465, 0.2153, 0.874], ["O", 0.3346, 0.6763, 0.9615], ["O", 0.1227, 0.0441, 0.9053], ["In", 0.1656, 0.513, 0.9392], ["O", 0.632, 0.3633, 0.8152], ["In", 0.8225, 0.9753, 0.6716], ["In", 0.1759, 0.1798, 0.6722], ["Hf", 0.6946, 0.3229, 0.7323], ["O", 0.8879, 0.7841, 0.8467], ["O", 0.7624, 0.4911, 0.8613], ["O", 0.6472, 0.8248, 0.6485], ["O", 0.1583, 0.8618, 0.9578], ["In", 0.081, 0.8735, 0.8697], ["O", 0.8544, 0.7042, 0.7527], ["In", 0.0139, 0.0605, 0.7326], ["O", 0.0085, 0.482, 0.6517], ["O", 0.1918, 0.8268, 0.8361], ["O", 0.3352, 0.6422, 0.7028], ["O", 0.6597, 0.3304, 0.6503], ["Hf", 0.6562, 0.9265, 0.8694], ["O", 0.8844, 0.8704, 0.705], ["Hf", 0.9539, 0.2822, 0.7724], ["O", 0.6106, 0.122, 0.8522], ["In", 0.7042, 0.7327, 0.7291], ["O", 0.8138, 0.2537, 0.8043], ["O", 0.5822, 0.3847, 0.7582], ["O", 0.2893, 0.357, 0.7039], ["In", 0.8567, 0.4364, 0.8272], ["O", 0.3339, 0.1816, 0.9595], ["O", 0.1935, 0.5667, 0.8303], ["Hf", 0.7552, 0.6559, 0.8779], ["O", 0.0702, 0.2969, 0.9085], ["Hf", 0.8956, 0.2355, 0.8882], ["O", 0.6495, 0.7561, 0.8878], ["O", 0.3316, 0.6652, 0.6491], ["Hf", 0.3888, 0.9773, 0.8536], ["O", 0.0013, 0.0267, 0.9617], ["O", 0.4979, 0.5075, 0.96], ["O", 0.4414, 0.5633, 0.8153], ["Hf", 0.8798, 0.5248, 0.9284], ["O", 0.9579, 0.3799, 0.8588], ["O", 0.5005, 0.993, 0.6478], ["In", 0.646, 0.0064, 0.7366], ["O", 0.6, 0.1404, 0.7581], ["O", 0.6246, 0.817, 0.7592], ["Hf", 0.2362, 0.4184, 0.812], ["Hf", 0.5344, 0.4515, 0.7948], ["O", 0.402, 0.1887, 0.8617], ["O", 0.9269, 0.729, 0.9032], ["In", 0.3917, 0.3026, 0.735], ["In", 0.9741, 0.6168, 0.7402], ["O", 0.7898, 0.3261, 0.9095], ["O", 0.3322, 0.1534, 0.6508], ["O", 0.2715, 0.9185, 0.8906], ["O", 0.9849, 0.4954, 0.961], ["O", 0.3276, 0.5843, 0.9071], ["In", 0.3913, 0.5196, 0.6729], ["O", 0.974, 0.6114, 0.8027], ["O", 0.1761, 0.359, 0.9638], ["O", 0.5854, 0.5805, 0.6996], ["O", 0.152, 0.7876, 0.6506], ["O", 0.1284, 0.0583, 0.8439], ["In", 0.6123, 0.2916, 0.8754], ["In", 0.1514, 0.2, 0.9379], ["In", 0.018, 0.8344, 0.6762], ["O", 0.6557, 0.892, 0.7033], ["O", 0.8554, 0.6585, 0.9591], ["O", 0.4018, 0.4821, 0.7582], ["In", 0.9767, 0.8568, 0.9405], ["Hf", 0.1601, 0.6288, 0.6767], ["O", 0.0091, 0.9651, 0.7897], ["O", 0.0759, 0.4661, 0.7073], ["O", 0.6676, 0.8248, 0.9573]]}, "definitions": "The barrier for holes is the channel's valence edge less the insulator's, and that for electrons is the insulator's conduction edge less the channel's. By our own rule, the glass's valence edge passes over one filled level for every 20 anions, which in oxides usually puts it 0.2 to 0.7 eV under the highest, and with nitrogen can put it further. Its conduction edge passes over up to as many empty levels that are spread over fewer than ten atoms.", "run_times": ["r²SCAN and HSE06 on the channel's crystal (4 atoms): 11 s on 16 vCPUs (Intel Xeon).", "melt, quench and vibrations of the glass with PET-MAD, 6 runs (108 atoms): 2,536 to 2,999 s each on 4 vCPUs (AMD EPYC).", "r²SCAN relaxation of the glass in the DFT code, 6 runs (108 atoms): 179 to 828 s each on 16 vCPUs (AMD EPYC, Intel Xeon).", "levels of the glass in the DFT code, once with HSE06 and twice with dielectric-dependent PBE0, 6 runs (108 atoms): 444 to 986 s each on 16 vCPUs (AMD EPYC, Intel Xeon).", "melt and quench of the insulator on the channel with PET-MAD, 10 runs (293 atoms): 1,024 to 2,036 s each on 16 vCPUs (AMD EPYC, Intel Xeon).", "r²SCAN relaxation of the stack in the DFT code, 10 runs (383 atoms): 410 to 1,141 s each on 16 vCPUs (AMD EPYC, Intel Xeon)."]}